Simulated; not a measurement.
{"formula": "Pd2Pt9Sb", "space_group": "P4/mmm", "property": "Bader charges", "method": {"name": "r²SCAN, with Bader's analysis of the density", "program": "our DFT code", "known_error": "In our tests on over 100 crystals, our DFT code's and VASP's mean charges of an element differed by 0.01 e in the median, and by about 0.3 e at most, in perchlorates, where our DFT code's match a calculation with all the electrons."}, "notes": ["Sites are numbered by element in the order of the structure's list, and are given only where an element's atoms differ by 0.05 e or more.", "A Bader charge is not an oxidation state: in a salt it's usually smaller, and in an alloy it also counts how the atoms share the space.", "Our own script averages the atoms' charges, and gives any maximum of the density on a bond between two like atoms of a non-metal or metalloid to those atoms.", "Electrons between the atoms, as in an electride, count as an atom's unless the density has a maximum there.", "The values leave out spin–orbit coupling."], "structure": {"cell": {"a": 3.995, "c": 11.739}, "sites": [["Pd", "2g", 0, 0, 0.3378], ["Pt", "1c", 0.5, 0.5, 0], ["Pt", "2e", 0, 0.5, 0.5], ["Pt", "2h", 0.5, 0.5, 0.3359], ["Pt", "4i", 0, 0.5, 0.1706], ["Sb", "1a", 0, 0, 0]], "relaxed_in": "r²SCAN", "starting_structure": "a calculated one from the Alexandria database"}, "values": {"mean_charges_e": {"Pd": 0.17, "Pt": -0.16, "Sb": 1.1}, "charges_of_unlike_sites_e": {"Pt1": -0.35, "Pt2": -0.06, "Pt3": -0.07, "Pt4": -0.21}, "mean_basin_volumes_Å3": {"Pd": 13.7, "Pt": 16.2, "Sb": 14.5}}, "ground_state": {"method": "r²SCAN", "program": "our DFT code", "energy_above_hull_meV_per_atom": 52, "magnetic_order": "none"}, "run_times": {"this_property": ["Our DFT code, r²SCAN single point with Bader charges (12 atoms, 486 k-points): 47 s on 4 vCPUs (Intel Xeon)."]}}